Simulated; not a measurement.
{"formula": "Nb3Sb2Te5", "space_group": "I-43m", "property": "Seebeck coefficient against doping and temperature", "of": {"carriers": "electrons"}, "method": {"name": "Boltzmann equation at a constant relaxation time, on r²SCAN's bands with spin–orbit coupling", "program": "The DFT code and BoltzTraP2 26.3.1", "known_error": "In our tests on 18 doped crystals with gaps under 1 eV in r²SCAN, it missed 76 measured coefficients by 24 μV/K in the median, and nine in ten by under 100."}, "notes": ["BoltzTraP2 interpolated the bands from 66 k-points that symmetry leaves distinct, and misses further points near the edges by about 2 meV.", "Each mass is that of one parabolic band with as many electrons and the same conductivity or Seebeck coefficient. Those are of the electrons alone, and count the undoped crystal's own among them.", "While one sign of carrier conducts, the coefficient depends on how the relaxation time changes with energy, and not on its length. The second set of values has scattering in proportion to the density of states, which in doped crystals missed measurements by more, nearly always falling short, and sometimes had the wrong sign.", "The highest power factor is sought among the dopings of 10¹⁷ to 10²¹ per cm³ that give the coefficient the carriers' own sign, and leave the Fermi level within 0.5 eV of the gap.", "Doping only moves the Fermi level in the static crystal's bands, which is crude at 10²¹ per cm³. Phonon drag and polarons are left out, and whether the crystal can be so doped or so heated isn't calculated."], "caution": "Some of these results are doubtful; see the notes after them.", "structure": {"cell": {"a": 9.892}, "sites": [["Nb", "12e", 0.3429, 0, 0], ["Sb", "8c", 0.1659, 0.1659, 0.1659], ["Te", "8c", 0.3368, 0.3368, 0.3368], ["Te", "12d", 0.25, 0.5, 0]], "relaxed_in": "r²SCAN", "starting_structure": "a calculated one from the Materials Project"}, "values": {"net_doping_per_cm3": [1e+18, 1e+19, 1e+20, 1e+21], "seebeck_coefficient_microvolt_per_K": {"300 K": [-534, -345, -194, -67], "600 K": [-671, -474, -281, -98], "900 K": [-180, -496, -323, -130]}, "seebeck_coefficient_with_scattering_by_density_of_states_microvolt_per_K": {"300 K": [-393, -201, -42, 3], "600 K": [-548, -351, -161, -26], "900 K": [-330, -415, -231, -63]}, "conductivity_over_relaxation_time_1e18_per_ohm_m_s": {"300 K": [0.042, 0.4, 3.2, 17], "600 K": [0.019, 0.19, 1.8, 12], "900 K": [0.035, 0.13, 1.2, 9.4]}, "undoped_seebeck_coefficient_microvolt_per_K": {"600 K": -46, "900 K": 70}, "undoped_seebeck_coefficient_with_scattering_by_density_of_states_microvolt_per_K": {"600 K": -450, "900 K": -164}, "undoped_conductivity_over_relaxation_time_1e18_per_ohm_m_s": {"600 K": 0.00086, "900 K": 0.033}, "undoped_carriers_of_each_sign_per_cm3": {"600 K": 2.4e+16, "900 K": 1.2e+18}, "fermi_level_above_the_conduction_band_bottom_eV": {"300 K": [-0.08, -0.02, 0.05, 0.14], "600 K": [-0.27, -0.15, -0.03, 0.11], "900 K": [-0.44, -0.3, -0.12, 0.08]}, "conductivity_mass_in_electron_masses": {"300 K": [0.67, 0.7, 0.88, 1.7], "600 K": [1.5, 1.5, 1.6, 2.3], "900 K": [2.2, 2.2, 2.3, 3.0]}, "seebeck_mass_in_electron_masses": {"300 K": [1.4, 1.5, 2.0, 2.3], "600 K": [2.0, 2.0, 2.0, 1.8], "900 K": [1.9, 1.9, 1.9, 1.7]}, "highest_power_factor_over_relaxation_time_1e10_W_per_m_K2_s": {"300 K": 14, "600 K": 18, "900 K": 19}, "doping_at_that_power_factor_per_cm3": {"300 K": 3e+20, "600 K": 3e+20, "900 K": 5e+20}, "seebeck_coefficient_at_that_power_factor_microvolt_per_K": {"300 K": -144, "600 K": -187, "900 K": -194}, "gap_of_these_bands_eV": 0.97}, "ground_state": {"method": "r²SCAN", "program": "dft", "energy_above_hull_meV_per_atom": 6, "magnetic_order": "none"}, "notes_on_the_results": {"notes": ["The undoped crystal's own electrons and holes change the coefficient by 10 μV/K or more up to 10¹⁹ per cm³ at 900 K, and the second set's often at heavier doping and lower temperature too. Those values hang on the gap, and on giving electrons and holes the same relaxation time. r²SCAN usually makes a gap too narrow. HSE06 gives these bands a gap of 1.17 eV.", "The bands have a gap of 0.97 eV, against a gap of 1.05 eV without spin–orbit coupling.", "Within 0.3 eV of their bottom, the conduction bands have minima at P (2 valleys), at N (6 valleys, 0.06 eV higher), at a point near k = (0.8, 0.2, 0.2) (8 valleys, 0.12 eV higher) and at a point near k = (0.78, 0.22, 0) (12 valleys, in one spin–orbit branch, 0.29 eV higher). Here k is in the reciprocal axes of the conventional cell. Valleys with a barrier of under 15 meV between them count as one. Where the coupling parts the spins, a valley that is named for a point may lie beside it.", "The undoped values hang on the gap, and the coefficient above all on the assumption that electrons and holes have the same relaxation time. At 900 K the two sets disagree even in its sign, so the bands alone don't settle it. At 600 K they hold only for a perfect crystal, since a real one's defects can outnumber so few carriers. At 300 K the gap is too wide for the sums to give them.", "The remaining notes are on the crystal's structure and ground state.", "Without spin–orbit coupling, a narrow gap in r²SCAN of a compound of Sb, Te, Hg or Tl can be too wide as well as too narrow."]}, "run_times": {"this_property": ["r²SCAN+SOC single point with band energies, 3 runs (20 atoms, 3×3×3 k-mesh): from 31 s (bands at 10 k-points) to 2.5 min (bands at 65 k-points) on 16 vCPUs (AMD EPYC), summing to 4.0 min.", "BoltzTraP2, band interpolation and Boltzmann transport (20 atoms, 46 bands, 66 irreducible k-points): 8 s on 4 vCPUs (AMD EPYC).", "BoltzTraP2, band interpolation and search for valleys (20 atoms, 46 bands, 66 irreducible k-points): 3 s on 4 vCPUs (AMD EPYC).", "Together these used 65 vCPU-minutes."]}}